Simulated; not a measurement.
{"formula": "Sc4AgAu2Zn", "space_group": "R-3m", "property": "electric field gradients and quadrupole couplings", "method": {"name": "r²SCAN", "program": "dft", "known_error": "In our tests on 74 crystals, 83 quadrupole couplings of various elements lay typically 10% from the measured ones, and within 25% four times in five, though small ones can be far off."}, "notes": ["Spin–orbit coupling is left out, which can move the gradients at and beside Au. In our tests it moved some heavy elements' by next to nothing, and Bi's in Bi₂Se₃ by over half."], "caution": "Some of these results are doubtful; see the notes after them.", "values": {"sites": null}, "structure": {"cell": {"a": 4.772, "c": 23.418}, "sites": [["Sc", "6c", 0, 0, 0.126], ["Sc", "6c", 0, 0, 0.3762], ["Ag", "3a", 0, 0, 0], ["Au", "6c", 0, 0, 0.2483], ["Zn", "3b", 0, 0, 0.5]], "relaxed_in": "r²SCAN", "starting_structure": "a calculated one from the Alexandria database"}, "ground_state": {"method": "r²SCAN", "program": "dft", "energy_above_hull_meV_per_atom": 13, "magnetic_order": "none"}, "notes_on_the_results": {"notes": ["The gradients are for atoms at rest. Vzz is the tensor's principal value of largest size, in 10²¹ V/m², and η its asymmetry. C_Q is the size of eQVzz/h, for ¹⁹⁷Au, which has spin 3/2 and Q = +547 mb (Stone, IAEA, INDC(NDS)-0833, 2021). A site's number counts its element's sites in the structure's order. None is given as a value, since a gradient at Au didn't settle.", "The gradient at Au didn't settle, since its Vzz of about +0.56 changes by 0.15 on a coarser mesh of k-points.", "Vzz at other sites: Sc1 −0.10, Sc2 +0.09, Ag −0.43, Zn −0.15.", "At another element's site that isn't called unsure, a coarser mesh of k-points may change the gradient by up to a quarter, or by 0.04 × 10²¹ V/m² where it is small."]}, "run_times": {"this_property": ["r²SCAN single point with electric field gradients, 2 runs (8 atoms, 800 eV cutoff): 23 s (1,323 k-points) and 40 s (2,916 k-points) on 16 vCPUs (AMD EPYC)."]}}